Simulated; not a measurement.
{"formula": "KGeAsTe3", "space_group": "P2_1/m", "property": "electric field gradients and quadrupole couplings", "method": {"name": "r²SCAN+rVV10", "program": "dft", "known_error": "In our tests on 74 crystals, 83 quadrupole couplings of various elements lay typically 10% from the measured ones, and within 25% four times in five, though small ones can be far off."}, "notes": ["The gradients are for atoms at rest. Vzz is the tensor's principal value of largest size. A coupling is the size of eQVzz/h, for the isotope's tabulated quadrupole moment Q (Stone, IAEA, INDC(NDS)-0833, 2021). A site's number counts its element's sites in the structure's order.", "Spin–orbit coupling is left out, which can move the gradients at and beside Te. In our tests it moved some heavy elements' by next to nothing, and Bi's in Bi₂Se₃ by over half.", "The remaining notes are on the crystal's structure and ground state.", "Without spin–orbit coupling, a narrow gap in r²SCAN+rVV10 of a compound of Sb, Te, Hg or Tl can be too wide as well as too narrow.", "With spin–orbit coupling a gap in r²SCAN+rVV10 is usually too narrow, so it needn't be nearer the real one than the gap without."], "caution": "Some of these results are doubtful; see the notes after them.", "structure": {"cell": {"a": 8.97, "b": 4.12, "c": 11.131, "beta": 110.61}, "sites": [["K", "2e", 0.2299, 0.25, 0.2811], ["Ge", "2e", 0.1191, 0.25, 0.5492], ["As", "2e", 0.6364, 0.25, 0.1512], ["Te", "2e", 0.1205, 0.25, 0.7909], ["Te", "2e", 0.602, 0.25, 0.8967], ["Te", "2e", 0.6612, 0.25, 0.429]], "relaxed_in": "r²SCAN+rVV10", "starting_structure": "a calculated one from the Alexandria database"}, "values": {"sites": {"K": {"Vzz_1e21_V_per_m2": -0.8, "asymmetry": 0.49, "isotope": "39K", "quadrupole_coupling_size_MHz": 1.17, "highest_NQR_line_MHz": 0.606}, "Ge": {"Vzz_1e21_V_per_m2": -6.03, "asymmetry": 0.08, "isotope": "73Ge", "quadrupole_coupling_size_MHz": 28.6, "highest_NQR_line_MHz": 4.76}, "As": {"Vzz_1e21_V_per_m2": -2.48, "asymmetry": 0.81, "Vzz_axis": "at 23° to its shortest bond (to Te)", "isotope": "75As", "quadrupole_coupling_size_MHz": 18.7, "highest_NQR_line_MHz": 10.3}, "Te1": {"Vzz_1e21_V_per_m2": 12.8, "asymmetry": 0.26}, "Te2": {"Vzz_1e21_V_per_m2": 13.8, "asymmetry": 0.46}, "Te3": {"Vzz_1e21_V_per_m2": -14.4, "asymmetry": 0.97}}}, "ground_state": {"method": "r²SCAN+rVV10", "program": "dft", "energy_above_hull_meV_per_atom": 46, "magnetic_order": "none"}, "notes_on_the_results": {"notes": ["By Löwdin's projections, As's p orbital along the axis of Vzz holds 0.98 electrons, and the two across it 0.96 each on average. These counts move charge from anions to cations, so they compare only between sites with like neighbours, and to about 0.03 electron. In our tests an imbalance of under 0.2 electron followed the gradient poorly.", "Where the asymmetry is near 1, Vzz's sign and axis say little."]}, "run_times": {"this_property": ["r²SCAN+rVV10 single point with electric field gradients (12 atoms, 120 k-points): 15 s on 16 vCPUs (Intel Xeon).", "r²SCAN+rVV10 single point (12 atoms, 120 k-points): 42 s on 16 vCPUs (Intel Xeon).", "Together these used 15 vCPU-minutes."]}}